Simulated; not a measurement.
{"formula": "RhGaSb", "space_group": "F-43m", "property": "orbital make-up of the electronic states", "method": {"name": "r²SCAN, with Löwdin's projections of the states", "program": "our DFT code", "known_error": "In our tests on 61 crystals, our DFT code and VASP agreed within 0.05 eV on a centre and 1 point on a share nine times in ten, but another choice of orbitals often changes a share by 10 to 60% of itself, and typically moves a centre by 0.1 eV, or by 0.3 for an early metal's d and 0.7 for a metal's p."}, "notes": ["Our DFT code projects the states on free atoms' orbitals, made orthogonal by Löwdin's method, and our own script averages over energy, so counts and shares are approximate.", "A shell's centre is the mean energy of the middle 80% of its filled states, over all its element's atoms, and its marks are the means around their 10% and 90% points. Its count includes its share of the bonds, so a formally empty shell has one too.", "Energies are from the Fermi level, and states are counted down to −12 eV, or −17 for Ga 4s, Ga 4p, Sb 5s and Sb 5p. A shell may have gaps between its marks, so its centre is a mean and needn't be a level. Weight in a distant band can pull a mark far out, and the centre too.", "Densities of states are of both spins, and are converged to about 5%, except beside narrow peaks and in dips. Those at the Fermi level are averaged over about 0.1 eV, so beside a steep edge they take in its tail.", "The rest of the states lies in shells that aren't named, such as most elements' outer s, or in no orbital, as between the atoms. Most metals' empty p shells aren't projected on, so their neighbours' counts and shares take in part of that weight.", "These states are calculated without spin–orbit coupling, which would split Sb 5p."], "structure": {"cell": {"a": 6.127}, "sites": [["Rh", "4a", 0, 0, 0], ["Ga", "4c", 0.25, 0.25, 0.25], ["Sb", "4d", 0.75, 0.75, 0.75]], "relaxed_in": "r²SCAN", "starting_structure": "a calculated one from the Open Quantum Materials Database"}, "values": {"filled_shells": {"Rh 4d": {"electrons_per_atom": 8.5, "centre_eV": -2.75, "lower_mark_eV": -5.0, "upper_mark_eV": -1.1}, "Ga 4s": {"electrons_per_atom": 1.2, "centre_eV": -6.42, "lower_mark_eV": -9.3, "upper_mark_eV": -1.8}, "Ga 4p": {"electrons_per_atom": 2.0, "centre_eV": null, "lower_mark_eV": null, "upper_mark_eV": -0.6}, "Sb 5s": {"electrons_per_atom": 1.5, "centre_eV": -9.94, "lower_mark_eV": -11.4, "upper_mark_eV": -4.1}, "Sb 5p": {"electrons_per_atom": 3.0, "centre_eV": -3.96, "lower_mark_eV": -7.2, "upper_mark_eV": -0.7}}, "states_at_the_fermi_level_per_eV_per_atom": 0.38, "mean_states_per_eV_per_atom_in_ranges_from_the_fermi_level": {"−1.5 to 0 eV": 0.6, "−0.3 to 0 eV": 0.43, "0 to 0.3 eV": 0.32, "0 to 1.5 eV": 0.31}, "shares_at_the_fermi_level_percent": {"Sb 5p": 34, "Rh 4d": 29, "Ga 4p": 24, "Ga 4s": 4, "Sb 5s": 3, "the rest": 6}, "states_at_the_fermi_level_per_eV_per_atom_of_its_element": {"Rh 4d": 0.33, "Ga 4s": 0.042, "Ga 4p": 0.27, "Sb 5s": 0.038, "Sb 5p": 0.38}}, "ground_state": {"method": "r²SCAN", "program": "our DFT code", "energy_above_hull_meV_per_atom": 118, "magnetic_order": "none"}, "notes_on_the_results": {"notes": ["Part of Ga 4p lies far down, among the s bands, which pull its lower mark down to −10.3 eV, and can pull its centre too, which comes out at −3.96 eV, so neither is given as a value.", "Within 1.5 eV of the Fermi level the density of states, per eV and atom and averaged over about 0.1 eV, is highest (0.78) at −0.90 eV. It stays above half of that from −2.98 to −0.03 eV, which reaches beyond those 1.5 eV. Within 1.5 eV of the Fermi level it is lowest (0.22) at +0.75 eV."]}, "run_times": {"this_property": ["Our DFT code, r²SCAN single point with density of states (3 atoms, 10×10×10 k-mesh, 19×19×19 k-mesh for the density of states): 16 s on 4 vCPUs (AMD EPYC)."]}}